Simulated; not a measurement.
{"formula": "Y2Pd3CuAl4", "space_group": "P-4m2", "property": "relaxed structure and formation energy", "method": {"name": "r²SCAN", "program": "dft", "known_error": "On alloys and other crystals with few anions or none in our tests, it missed measured formation enthalpies by 0.05 eV per atom and volumes by 1.5% on average. Its competing phases and elements may have used any of our builds. Put on one zero, their energies agreed within 0.13 meV per atom in nine of ten, but about one magnetic run in fifty ended in another state."}, "notes": ["The hull is built from a list of measured and predicted phases of these elements, in the same method. Most of those were relaxed by a learned potential and then loosely by DFT, which in a few left the potential's cell as it was.", "In our tests the cohesive energies of 22 transition metals missed by 0.4 eV per atom on average, and a compound carries its elements' errors in proportion.", "The states at the Fermi level are averaged over about 0.1 eV.", "A label such as Pd1 counts that element's sites, in the structure's order.", "The formation energy is relative to hcp Y (ferromagnetic in r²SCAN, unlike the real metal; the moments lower that metal by about 40 meV per Y atom), fcc Pd (ferromagnetic in r²SCAN, unlike the real metal; the moments lower that metal by about 10 meV per Pd atom), fcc Cu and fcc Al.", "Our list of phases has no other structure of this formula, so none was compared."], "structure": {"cell": {"a": 4.255, "c": 10.039}, "sites": [["Y", "2g", 0, 0.5, 0.2441], ["Pd", "1a", 0, 0, 0], ["Pd", "2g", 0, 0.5, 0.6335], ["Cu", "1b", 0.5, 0.5, 0], ["Al", "1c", 0.5, 0.5, 0.5], ["Al", "1d", 0, 0, 0.5], ["Al", "2g", 0, 0.5, 0.8764]], "relaxed_in": "r²SCAN", "before_relaxation": {"source": "a calculated one from the Alexandria database", "space_group": "P-4m2", "cell": {"a": 4.14, "c": 10.78}, "sites": [["Y", "2g", 0, 0.5, 0.2504], ["Pd", "1a", 0, 0, 0], ["Pd", "2g", 0, 0.5, 0.6384], ["Cu", "1b", 0.5, 0.5, 0], ["Al", "1c", 0.5, 0.5, 0.5], ["Al", "1d", 0, 0, 0.5], ["Al", "2g", 0, 0.5, 0.8716]]}}, "values": {"formation_energy_eV_per_atom": -0.775, "energy_above_hull_meV_per_atom": 51, "cohesive_energy_eV_per_atom": 4.66, "band_gap_eV": 0.0, "states_at_fermi_level_per_eV_per_atom": 0.61, "unenhanced_sommerfeld_coefficient_mJ_per_K2_per_mol_of_atoms": 1.44, "density_g_per_cm3": 6.11, "volume_Å3_per_atom": 18.18, "magnetic_order": "none", "dimensions_of_bonding": 3, "is_polar": false, "nearest_neighbours_Å": {"Pd–Al": 2.44, "Cu–Al": 2.46, "Y–Al": 3.24}, "neighbours": {"Y": "8 Al (4 at 3.24 and 4 at 3.34 Å), 6 Pd at 3.25 Å and 2 Cu at 3.25 Å", "Pd1": "4 Al at 2.46 Å, 4 Cu at 3.01 Å and 4 Y at 3.25 Å [distorted cuboctahedron]", "Pd2": "5 Al (1 at 2.44 and 4 at 2.51 Å) and 4 Y at 3.25 Å", "Cu": "4 Al at 2.46 Å, 4 Pd at 3.01 Å and 4 Y at 3.25 Å [distorted cuboctahedron]", "Al1 and Al2": "4 Pd at 2.51 Å, 4 Al at 3.01 Å and 4 Y at 3.34 Å [distorted cuboctahedron]", "Al3": "3 Pd (1 at 2.44 and 2 at 2.46 Å), 2 Cu at 2.46 Å and 4 Y at 3.24 Å"}, "lowest_mixture_of_other_formulas": [{"formula": "YPd2Al3", "space_group": "P6/mmm", "share_of_atoms": 0.4, "formation_energy_eV_per_atom": -0.902, "structure_is_by_analogy": true}, {"formula": "YCu3Al2", "space_group": "Cmmm", "share_of_atoms": 0.2, "formation_energy_eV_per_atom": -0.445, "structure_is_by_analogy": true}, {"formula": "YPdAl", "space_group": "Pnma", "share_of_atoms": 0.2, "formation_energy_eV_per_atom": -0.916, "structure_is_from": "the Materials Project"}, {"formula": "YPd3Al2", "space_group": "P6_3/mmc", "share_of_atoms": 0.2, "formation_energy_eV_per_atom": -0.964, "structure_is_from": "OQMD"}], "energy_above_that_mixture_meV_per_atom": 51}, "notes_on_the_results": {"notes": ["DFT reaches this structure both by itself and after a learned potential has taken the relaxation's first steps. No distortion of lower symmetry was looked for, except any that an order of spins or orbitals brings, so the crystal may be unstable against one.", "No lower state came from starting with parallel or opposed spins."]}, "run_times": {"relaxation_and_ground_state": ["The learned potential PET-MAD, first guess at the structure, which DFT may not use (10 atoms): 12 s on 4 vCPUs (AMD EPYC).", "r²SCAN single point, 9 runs (10 atoms): from 12 s (196 k-points, light settings) to 30 s (196 k-points, spin-polarised, light settings) on 4 vCPUs (AMD EPYC), summing to 2.9 min.", "r²SCAN single point, 4 runs (20 atoms, spin-polarised, light settings): from 15 s (98 k-points) to 25 s (108 k-points) on 16 vCPUs (AMD EPYC), summing to 77 s.", "r²SCAN relaxation, 2 runs (10 atoms): 13 s (100 k-points, 5 steps) and 29 s (196 k-points, 7 steps) on 4 vCPUs (AMD EPYC).", "r²SCAN relaxation (10 atoms, 486 k-points, 6 steps): 18 s on 16 vCPUs (AMD EPYC).", "r²SCAN single point with band energies (10 atoms, 256 k-points, bands at 126 k-points): 16 s on 16 vCPUs (AMD EPYC).", "Together these used 45 vCPU-minutes."]}}